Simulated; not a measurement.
{"formula": "MgWO4", "space_group": "P2/c", "property": "relaxed structure and ground state", "method": {"name": "rev-vdW-DF2", "program": "VASP 6.6.1", "in_general": "The crystal is relaxed with density functional theory in VASP, a plane-wave PAW code, using rev-vdW-DF2, a nonlocal van der Waals functional, with spin. DFT starts from a learned potential's guess (PET-MAD or PET-OMat) where that lies near the starting structure, and from the starting structure too where the guess goes far. A few collinear magnetic orders are tried wherever a moment survives, and the relaxation keeps the starting symmetry unless such an order lowers it. All this is at 0 K, for perfectly ordered crystals, without zero-point energy, spin–orbit coupling or a Hubbard U. VASP gives the energies, forces and stresses, and our own optimiser moves the atoms and the cell, with the stress corrected for the finite cutoff."}, "values": {"volume_Å3_per_atom": 11.07, "density_g_per_cm3": 6.8, "formation_energy_eV_per_atom": -2.604, "band_gap_eV": 3.31, "least_direct_gap_eV": 3.39, "magnetic_order": "none"}, "structure": {"cell": {"a": 4.702, "b": 5.712, "c": 4.948, "beta": 90.52}, "sites": [["Mg", "2e", 0, 0.1713, 0.25], ["W", "2f", 0.5, 0.6815, 0.25], ["O", "4g", 0.2424, 0.1227, 0.5996], ["O", "4g", 0.2835, 0.3928, 0.0642]], "relaxed_in": "rev-vdW-DF2", "starting_structure": "a measured one from the Crystallography Open Database", "before_relaxation": {"space_group": "P2/c", "cell": {"a": 4.695, "b": 5.683, "c": 4.937, "beta": 90.93}, "sites": [["Mg", "2e", 0, 0.175, 0.25], ["W", "2f", 0.5, 0.6818, 0.25], ["O", "4g", 0.245, 0.123, 0.599], ["O", "4g", 0.28, 0.394, 0.065]]}}, "measured": ["Measured at an unlisted temperature: a = 4.695 Å, b = 5.683 Å, c = 4.937 Å and β = 90.93° (Zeitschrift für Kristallographie 207, 193, 1993; COD 9013903). The relaxed volume is 0.9% larger. In the measured cell, the relaxed fractional coordinates put every atom within 0.03 Å of its measured place."], "notes_on_the_results": {"notes": ["Relaxed MgWO₄: space group P2/c, 12 atoms in the primitive cell, 11.07 Å³ per atom, 6.80 g/cm³", "Neighbours: Mg has 6 O (2 at 2.06, 2 at 2.08 and 2 at 2.17 Å) [MgO₆ octahedron, angles 78 to 104°]. W has 6 O (2 at 1.80, 2 at 1.91 and 2 at 2.14 Å) [WO₆ octahedron, uneven bonds, angles 75 to 103°]. O1 has 1 W at 1.80 Å and 2 Mg at 2.08 and 2.17 Å. O2 has 2 W at 1.91 and 2.14 Å and 1 Mg at 2.06 Å. The shortest Mg–Mg distance is 3.15 Å, W–W 3.23 Å and Mg–W 3.50 Å.", "Formation energy: −2.604 eV per atom, from hcp Mg (space group P6_3/mmc), bcc W (space group Im-3m) and O₂ molecules.", "Magnetism: no moments survive from a start with parallel spins.", "Band gap (rev-vdW-DF2): 3.31 eV, indirect, from the zone-boundary point k = (0.5, 0, 0) to the zone-boundary point k = (0, 0.5, 0). The least direct gap is 3.39 eV, at the zone-boundary point k = (0, 0.5, 0). Here k is in the reciprocal axes of the conventional cell."]}, "run_times": {"this_calculation": ["VASP, rev-vdW-DF2 single point, 2 runs (12 atoms): 62 s (36 k-points, spin-polarised, light settings) and 2.5 min (144 k-points) on 16 vCPUs (AMD EPYC).", "The learned potential PET-OMat, finite-difference Hessian to precondition DFT's relaxation (12 atoms): 11 s on 4 vCPUs (AMD EPYC).", "VASP, rev-vdW-DF2 relaxation (12 atoms, 36 k-points, 4 steps): 3.5 min on 16 vCPUs (Intel Xeon).", "VASP, rev-vdW-DF2 single point with band energies (12 atoms, 72 k-points, bands at 168 k-points): 3.0 min on 16 vCPUs (Intel Xeon).", "Together these used 2.7 vCPU-hours."]}}